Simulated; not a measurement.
{"formula": "RbK4AuP2", "space_group": "P6_3/mmc", "property": "relaxed structure and formation energy", "method": {"name": "r²SCAN+rVV10", "program": "dft"}, "notes": ["A learned potential took the relaxation's first steps, and DFT finished it. No distortion of lower symmetry was looked for, except any that an order of spins or orbitals brings, so the crystal may be unstable against one.", "The values with spin–orbit coupling rest on a further run, with no atom moved. All the others leave it out.", "The hull is built from a list of measured and predicted phases of these elements, in the same method. Most of those were relaxed by a learned potential and then loosely by DFT, which in a few left the potential's cell as it was.", "In our tests the cohesive energies of 22 transition metals missed by 0.4 eV per atom on average, and a compound carries its elements' errors in proportion.", "A label such as K1 counts that element's sites, in the structure's order.", "The formation energy is relative to bcc Rb, bcc K, fcc Au and black P (measured enthalpies usually start from red P or else from white P, which lies higher).", "Our list of phases has no other structure of this formula, so none was compared."], "caution": "Some of these results are doubtful; see the notes after them.", "values": {"formation_energy_eV_per_atom": -0.483, "energy_above_hull_meV_per_atom": 0, "cohesive_energy_eV_per_atom": 2.41, "band_gap_eV": 0.83, "gap_is_direct": false, "least_direct_gap_eV": 0.89, "density_g_per_cm3": 3.21, "volume_Å3_per_atom": 32.33, "magnetic_order": "none", "formation_energy_with_spin_orbit_eV_per_atom": -0.484, "band_gap_with_spin_orbit_eV": 0.83, "least_direct_gap_with_spin_orbit_eV": 0.83, "dimensions_of_bonding": 3, "is_polar": false, "nearest_neighbours_Å": {"Au–P": 2.39, "K–P": 3.17, "Rb–Au": 3.27}, "neighbours": {"Rb": "3 Au at 3.27 Å and 8 K (2 at 3.76 and 6 at 3.82 Å)", "K1": "3 P at 3.30 Å, 3 K at 3.72 Å, 3 Rb at 3.82 Å and 3 Au at 3.82 Å", "K2": "4 P (1 at 3.17 and 3 at 3.54 Å), 6 K (3 at 3.72 and 3 at 3.74 Å) and 1 Rb at 3.76 Å [KP₄ tetrahedron, uneven bonds, angles 106 to 113°]", "Au": "2 P at 2.39 Å (180° apart) and 3 Rb at 3.27 Å", "P": "1 Au at 2.39 Å and 7 K (1 at 3.17, 3 at 3.30 and 3 at 3.54 Å) [PAuK₇ cube]"}, "lowest_mixture_of_other_formulas": [{"formula": "K5AuP2", "space_group": "P6_3/mmc", "share_of_atoms": 0.8, "formation_energy_eV_per_atom": -0.489, "structure_is_from": "the Materials Project"}, {"formula": "Rb5AuP2", "space_group": "P6_3/mmc", "share_of_atoms": 0.2, "formation_energy_eV_per_atom": -0.451, "structure_is_by_analogy": true}], "energy_above_that_mixture_meV_per_atom": -2}, "structure": {"cell": {"a": 5.661, "c": 18.643}, "sites": [["Rb", "2c", "1/3", "2/3", 0.25], ["K", "4e", 0, 0, 0.1443], ["K", "4f", "1/3", "2/3", 0.0485], ["Au", "2d", "1/3", "2/3", 0.75], ["P", "4f", "1/3", "2/3", 0.6217]], "relaxed_in": "r²SCAN+rVV10", "before_relaxation": {"source": "a calculated one, made by putting other elements into a structure from the Materials Project or the Crystallography Open Database and relaxing it with the learned potential PET-OMat", "space_group": "P6_3/mmc", "cell": {"a": 5.773, "c": 18.876}, "sites": [["Rb", "2c", "1/3", "2/3", 0.25], ["K", "4e", 0, 0, 0.1418], ["K", "4f", "1/3", "2/3", 0.0474], ["Au", "2d", "1/3", "2/3", 0.75], ["P", "4f", "1/3", "2/3", 0.6221]]}}, "notes_on_the_results": {"notes": ["No moments survive from a start with parallel spins.", "The band gap is indirect, from M to Γ. The least direct gap lies at Γ.", "At its size, the gap in r²SCAN+rVV10 is typically 20 to 40% too narrow, by our tests, and can be under half the real one."], "on_the_method": {"known_error": "On compounds with a large volume per atom in our tests, it missed measured formation enthalpies by 0.06 eV per atom and volumes by 1.7% on average. Its competing phases and elements may have used any of our builds. Put on one zero, their energies agreed within 0.13 meV per atom in nine of ten, but about one magnetic run in fifty ended in another state."}}, "run_times": {"relaxation_and_ground_state": ["The learned potential PET-MAD, first guess at the structure, which DFT may not use (16 atoms): 18 s on 4 vCPUs (AMD EPYC).", "r²SCAN+rVV10 single point, 4 runs (16 atoms): from 29 s (50 k-points) to 41 s (98 k-points) on 4 vCPUs (Intel Xeon), summing to 2.2 min.", "r²SCAN+rVV10 relaxation (16 atoms, 50 k-points, 5 steps): 18 s on 16 vCPUs (Intel Xeon).", "r²SCAN+rVV10 single point with band energies (16 atoms, 72 k-points, bands at 47 k-points): 8 s on 16 vCPUs (AMD EPYC).", "r²SCAN+rVV10 single point with band energies (16 atoms, 72 k-points, bands at 8 k-points): 41 s on 4 vCPUs (Intel Xeon).", "r²SCAN+rVV10+SOC single point with band energies (16 atoms, 50 k-points, bands at 9 k-points): 21 s on 16 vCPUs (Intel Xeon).", "Together these used 25 vCPU-minutes."]}}